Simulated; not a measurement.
{"property": "formation energy and charge levels of a defect in a 2D semiconductor or insulator", "host": "monolayer GaTe (GaSe type)", "formula": "GaTe", "defect": "an adatom of N", "symbol": "N_ad", "series": ["Adatoms on monolayer GaTe, with what is put in changing", "Monolayers with N as an adatom, with the host changing"], "method": "Plane-wave PAW DFT in our DFT code, on a free-standing monolayer that repeats only in its plane, with no symmetry and no vibrations. r²SCAN+rVV10 made 89 rough relaxations in a cell of 36 sites at one k-point, from different sites, remade bonds, random moves and net spins, and from the lowest neutral shapes among 120 relaxations in a learned potential. The search had no starts from the learned potential PET-MAD. In 3,051 other cases its starts gave a neutral form over 0.1 eV (4% of a typical gap) below the other first starts' in 1.0%, and such a form of another defect in 2.4%. That test covered only neutral states. r²SCAN+rVV10 relaxed the lowest few at each charge in the main cell of 144 sites at Γ, and HSE06, which has no dispersion here, relaxed the lowest few of those, and each charge's shape at the next. r²SCAN+rVV10 also tried HSE06's lowest. rev-vdW-DF2 relaxed only r²SCAN+rVV10's lowest, or failing that HSE06's. Each of these three functionals has its own lattice, which is held. Forces were brought under 0.025 eV/Å. The charges from −2 to +2 were tried. The screened hybrid is a single point on HSE06's structure. It is r²SCAN with a share of exact exchange that follows the sheet's calculated screening, from 11% at short range to 100% at long range. Spin–orbit coupling is only in the values that name it, which are single points with any moment along the normal. Each listed charge's lowest state in the main cell was tested by our DFT code's search for lower electronic states. A charged cell is corrected to a lone defect by our own form of the dielectric-slab correction (after Komsa and others, Phys. Rev. X 4, 031044), with r²SCAN+rVV10's static polarisabilities and the far atoms' potentials. The large cell has 256 sites.", "lab_check_and_known_error": "This kind missed its lab check for levels, sites and ionisation energies, and passed it for the type of doping. The levels were measured by tunnelling in Mo and W dichalcogenides on substrates, while these sheets are free, and are themselves uncertain by 0.1 to 0.35 eV. With spin–orbit shifts added, HSE06's one-electron levels missed 21 measured depths by 0.30 eV on average (14% of the gap, against a mark of 10%), mostly by being shallower, and ordered 87% of clearly different pairs rightly. Its charge transition levels missed 12 by 0.29 eV (15%), the screened hybrid's by 0.27 (14%), and both ordered only 55% rightly. HSE06 had the measured type of doping in 24 of 26 cases, and the site, shape or spin in 10 of 14, some of them measured on thicker crystals, and two hosts' ionisation energies missed by 3% on average. Before doubtful measurements were set aside those were 25 of 29, 10 of 15 and, for three hosts, 6%. No formation energy was checked against a measurement. In r²SCAN+rVV10, and mostly in Mo and W dichalcogenides, a cell about twice as large moved formation energies and levels by 0.02 eV on average (under 1% of the mean energy or gap), though a shallow carrier's can move by 0.2. In that functional VASP repeated 49 formation energies to 0.02 eV on average (0.7% of their mean size), and 99 levels to under 0.01 eV (0.3% of the gap). In 59 cases from across this kind, a search with three times the starts found an HSE06 state that was over 0.1 eV lower (4% of a typical gap) at 10 of 195 charges, by up to 0.85 eV, though at none in a Mo or W dichalcogenide.", "definitions": "A defect counts as named while its guests stay near their sites and no other atom leaves its own by most of a bond. Other defects of the same atoms, such as swaps, weren't searched in full. Charge transition levels are thermodynamic, between the lowest shapes and spins found at each charge, and include the weakly screened energy of charging a sheet in vacuum. Of the band gaps, only the screened hybrid's and G₀W₀'s have that energy too, so a level just beyond another method's edge (a negative depth) can be inside a free sheet's gap. The screened hybrid's depths can be a few tenths of an eV too large, as its gap is mostly wider than G₀W₀'s and lacks spin–orbit coupling. A substrate or a dielectric would narrow the gap, and make donors and acceptors shallower. A carrier spreads over the cell if its mean weight on the outer half of the atoms is over 60% of that on all. A charge that is only such a carrier isn't counted, and a method that doesn't hold a charge has no value for its levels. A defect that is positive at mid-gap acts as a donor, and one that is negative as an acceptor, while a neutral one may still be a deep trap. There two charges are given where a level lies within 0.1 eV, and a neutral defect's spread carrier counts as given up. The screening length is 2π times the in-plane polarisability. One-electron levels are Kohn–Sham eigenvalues above that method's valence band, aligned by the far atoms with no charge correction. They're among the ten bands on either side of the last filled one, less those that spread over the cell. Without spin or spin–orbit coupling each holds two electrons. HSE06's solid reservoirs have r²SCAN+rVV10's cells, which are scaled to its own minimum unless they hold layers, chains or molecules. In a limit that is rich in one of the host's elements, the monolayer sets the other's, and no further compound is considered. A method in which the monolayer is unstable against its elements has no such limits. Heights count from the bent sheet, and nearest atoms are in Å from the defect's middle, with z along the normal. Moments are Hirshfeld's. A small v is a vacancy.", "notes": ["In HSE06 and r²SCAN+rVV10 neutral N_ad is metastable, since the same atoms are lower as another defect, which is described at the end. No barrier between them was calculated, and no other neutral value is of that form.", "At the charge +2, r²SCAN+rVV10 didn't hold a further hole at the defect.", "At the charge +1 the atoms ended in HSE06 as another defect than when neutral, or didn't settle, so the levels and the stable charges leave it out.", "In r²SCAN+rVV10 the level to the charge -2 lies well inside the conduction band, and isn't listed."], "host_values": {"lattice_constants_Å": {"HSE06": [4.091], "r²SCAN+rVV10": [4.064], "rev-vdW-DF2": [4.107]}, "bonds_in_HSE06_Å": {"Ga–Ga": [2.45], "Ga–Te": [2.67]}, "band_gap_eV": {"HSE06": 2.17, "screened hybrid": 2.83, "r²SCAN+rVV10": 1.85, "rev-vdW-DF2": 1.45, "r²SCAN+rVV10 with spin–orbit coupling": 1.71, "G₀W₀ from r²SCAN, on HSE06's structure": 2.87}, "valence_band_from_the_vacuum_eV": {"HSE06": -5.73, "screened hybrid": -6.09, "r²SCAN+rVV10": -5.54, "rev-vdW-DF2": -5.5, "r²SCAN+rVV10 with spin–orbit coupling": -5.41}, "static_screening_length_in_r²SCAN+rVV10_Å": 44.5, "carriers_trapped_by_the_perfect_sheet": {"about": "In the same cells and methods, the sheet with no defect was searched for a pair of holes or of electrons that traps itself, from joined atoms and broken bonds, and in HSE06 for a single carrier, from a few distortions. A positive depth means that they are lower trapped than in the band, and a negative one that the state is metastable. No barrier to trapping was calculated, and none of this was checked against a measurement.", "states": [{"carriers": "a hole", "structure_in_HSE06": "No bond is made or broken. The largest moment is 0.07 μB, on Te.", "transition": "(+1/0)", "above_the_valence_band_eV": {"HSE06": -0.29, "screened hybrid": 0.07}}]}, "formation_energy_eV_per_formula_unit": {"HSE06": -0.93, "r²SCAN+rVV10": -0.72, "rev-vdW-DF2": -0.58}}, "formation_energy_when_neutral_eV": {"caution": "Some of these results are doubtful; see the notes after them.", "from N₂ gas": {"HSE06": 3.5, "r²SCAN+rVV10": 3.23, "rev-vdW-DF2": 3.11, "r²SCAN+rVV10 in the large cell": 3.25}, "notes_on_the_results": {"caution": ["At the charge 0 the same atoms were 0.8 eV lower as another defect, in HSE06, which isn't counted."]}}, "energy_released_as_the_free_neutral_atom_joins_the_sheet_eV": {"HSE06": 1.4, "r²SCAN+rVV10": 1.57, "rev-vdW-DF2": 2.05, "r²SCAN+rVV10 in the large cell": 1.54}, "charge_with_the_Fermi_level_at_mid_gap": {}, "charges_stable_within_the_gap": {"HSE06": [0, -1], "screened hybrid": [0, -1]}, "charge_transition_levels": [{"transition": "(0/-1)", "caution": "Some of these results are doubtful; see the notes after them.", "from_the_vacuum_eV": {"HSE06": -4.34, "screened hybrid": -4.35, "r²SCAN+rVV10": -4.35, "rev-vdW-DF2": -4.54, "r²SCAN+rVV10 with spin–orbit coupling": -4.34, "r²SCAN+rVV10 in the large cell": -4.33}, "above_the_valence_band_eV": {"HSE06": 1.39, "screened hybrid": 1.74, "r²SCAN+rVV10": 1.19, "rev-vdW-DF2": 0.95, "r²SCAN+rVV10 with spin–orbit coupling": 1.07, "r²SCAN+rVV10 in the large cell": 1.2}, "below_the_conduction_band_eV": {"HSE06": 0.78, "screened hybrid": 1.1, "r²SCAN+rVV10": 0.66, "rev-vdW-DF2": 0.5, "r²SCAN+rVV10 with spin–orbit coupling": 0.64, "r²SCAN+rVV10 in the large cell": 0.64}, "notes_on_the_results": {"caution": ["At the charge 0 the same atoms were 0.8 eV lower as another defect, in HSE06, which isn't counted. At the charge -1 the same atoms were 1.1 eV lower as another defect, in r²SCAN+rVV10's rough search, which isn't counted."]}}], "agreement_of_the_methods": "HSE06, r²SCAN+rVV10 and rev-vdW-DF2 agree on the sign of the formation energy from the elements, and span 0.39 eV, or 11% of the largest. From the vacuum, the 4 functionals' (0/-1) levels span 0.20 eV, or 9% of HSE06's gap.", "states": [{"charge": 0, "method": "HSE06", "net_spin_μB": 1, "structure": "One N lies 0.37 Å beyond the sheet's outer plane of atoms, bridging two atoms, with 1 Ga at 1.89 Å and 1 Te at 1.98 Å. Of the host's atoms, these have drawn apart: Ga–Te from 2.67 to 3.46 Å.", "largest_moments_μB": ["N 0.69", "Te 0.05"], "Bader_charges_e": ["N -1.08"], "one_electron_levels_in_the_gap_eV": {"HSE06": ["1.50: down, empty, 49% on N, 27% on Te, 24% on Ga"], "r²SCAN+rVV10 with spin–orbit coupling": ["0.92: empty"]}, "nearest_atoms": ["N 0.00 0.00 2.94", "Ga 1.00 0.58 1.44", "Te -1.71 -0.99 2.91", "Te 3.09 -0.66 2.57", "Te 0.98 3.01 2.57", "Ga -1.25 -3.10 1.29", "Ga -3.32 0.47 1.29", "Ga 0.88 0.51 -1.03"]}, {"charge": -1, "method": "HSE06", "net_spin_μB": 0, "structure": "One N lies 0.45 Å beyond the sheet's outer plane of atoms, bridging two atoms, with 1 Ga at 1.82 Å and 1 Te at 1.93 Å. Of the host's atoms, these have drawn apart: Ga–Te from 2.67 to 3.28 Å. The sheet bends by 0.2 Å across the cell.", "Bader_charges_e": ["N -1.38"], "one_electron_levels_in_the_gap_eV": {"HSE06": ["0.02: filled, 63% on Te, 37% on Ga", "0.06: filled, 64% on Te, 36% on Ga", "0.19: filled, 42% on Te, 31% on Ga, 27% on N", "0.65: filled, 47% on N, 31% on Te, 22% on Ga"], "r²SCAN+rVV10 with spin–orbit coupling": ["0.04 (×2): filled", "0.14 (×2): filled", "0.67 (×2): filled"]}, "charge_correction_eV": 0.67, "nearest_atoms": ["N 0.00 0.00 3.08", "Ga -0.84 0.73 1.64", "Te 1.78 -0.72 2.98", "Te -3.09 -0.38 2.63", "Te -0.88 3.27 2.60", "Ga 1.43 -2.80 1.38", "Ga 3.35 0.70 1.38", "Te -0.75 -3.87 2.57", "Ga -0.77 0.75 -0.86"], "next_states_found": [{"higher_by_eV": {"HSE06": 0.0}, "net_spin_μB": 0, "structure": "One N lies 0.48 Å beyond the sheet's outer plane of atoms, bridging two atoms, with 1 Ga at 1.83 Å and 1 Te at 1.92 Å. Of the host's atoms, these have drawn apart: Ga–Te from 2.67 to 3.28 Å. The sheet bends by 0.2 Å across the cell."}]}], "lowest_neutral_shapes_of_the_search": [{"method": "r²SCAN+rVV10, roughly, in the small cell", "above_the_lowest_eV": 0.0, "net_spin_μB": 1, "structure": "One N lies 2.46 Å from the sheet's middle plane, bridging two atoms, with 1 Ga at 1.88 Å and 1 Te at 2.01 Å. Of the host's atoms, these have drawn apart: Ga–Te from 2.66 to 3.43 Å."}, {"method": "r²SCAN+rVV10, roughly, in the small cell", "above_the_lowest_eV": 1.46, "net_spin_μB": 1, "structure": "One N lies 1.59 Å beyond the sheet's outer plane of atoms, leaning from its nearest atom, with 1 Te at 1.95 Å."}, {"method": "r²SCAN+rVV10, roughly, in the small cell", "above_the_lowest_eV": 1.46, "net_spin_μB": 1, "structure": "One N lies 1.74 Å beyond the sheet's outer plane of atoms, in line with a site of Te along the normal, with 1 Te at 1.94 Å."}], "the_same_neutral_atoms_as_another_defect": {"lower_by_eV": {"HSE06": 0.78, "r²SCAN+rVV10": 0.79}, "method": "HSE06", "net_spin_μB": 1, "structure": "One Ga lies 1.08 Å sideways from a site of Ga, with 1 N at 1.88 Å and 2 Te at 2.68 Å. From it, that site's other neighbours are 1 Ga at 3.05 Å and 1 Te at 3.23 Å. One N lies 0.72 Å inwards and 0.60 Å sideways from a site of Ga, with 2 Ga at 1.86 and 1.88 Å and 1 Te at 2.01 Å. Around a taken site of Ga, Ga–Te has closed from 4.39 to 3.62 Å. The sheet bends by 0.3 Å across the cell."}, "run_times": ["r²SCAN+rVV10 single point in our DFT code (36 atoms): 15 s on 4 vCPUs (AMD EPYC).", "r²SCAN+rVV10 rough relaxations of the search, up to eight in turn, in our DFT code, 17 runs (37 atoms): 143 to 3,386 s each on 4 vCPUs (AMD EPYC 9755).", "relaxations with a learned potential, and not DFT (37 atoms): 8 s on one shared H100.", "r²SCAN+rVV10 single point in our DFT code, 4 runs (144 to 145 atoms): 92 to 220 s each on 16 vCPUs (AMD EPYC, AMD EPYC 9755).", "r²SCAN+rVV10 relaxation in our DFT code, in which at least one calculation stopped for want of memory, 9 runs (145 atoms): 197 to 501 s each on 16 vCPUs (AMD EPYC 9755, Intel Xeon 6975P-C, Intel Xeon Platinum 8488C).", "r²SCAN+rVV10 relaxation in our DFT code, 12 runs (145 to 257 atoms): 21 to 71 s each on one H100.", "r²SCAN+rVV10 relaxation in our DFT code, 2 runs (145 atoms): 574 to 584 s each on 16 vCPUs (AMD EPYC 9755, Intel Xeon 6975P-C).", "HSE06 single point in our DFT code (144 atoms): 22 s on one H200.", "HSE06 relaxation in our DFT code, 11 runs (145 atoms): 23 to 146 s each on one H100.", "r²SCAN+rVV10 search for a lower electronic state in our DFT code, in which at least one calculation stopped for want of memory, 4 runs (145 atoms): 202 to 492 s each on 16 vCPUs (AMD EPYC 9755, Intel Xeon 6975P-C).", "r²SCAN+rVV10 search for a lower electronic state in our DFT code, 4 runs (145 atoms): 21 to 26 s each on one H100.", "HSE06 search for a lower electronic state in our DFT code, 5 runs (145 atoms): 72 to 98 s each on one H100.", "screened hybrid single point in our DFT code (144 atoms): 80 s on one H200.", "screened hybrid single point with a search for a lower electronic state in our DFT code, 3 runs (145 atoms): 104 to 263 s each on one H100.", "rev-vdW-DF2 single point in our DFT code (144 atoms): 76 s on 16 vCPUs (AMD EPYC).", "rev-vdW-DF2 relaxation with a search for a lower electronic state in our DFT code, 3 runs (145 atoms): 401 to 1,269 s each on 16 vCPUs (AMD EPYC 9755).", "r²SCAN+rVV10 spin–orbit single point in our DFT code (144 atoms): 25 s on one H200.", "r²SCAN+rVV10 spin–orbit single point with a search for a lower electronic state in our DFT code, 3 runs (145 atoms): 21 to 89 s each on one H100.", "r²SCAN+rVV10 single point in our DFT code, 2 runs (145 to 256 atoms): 16 to 19 s each on one H100.", "r²SCAN+rVV10 single point in our DFT code, in which at least one calculation stopped for want of memory (145 atoms): 240 s on 16 vCPUs (AMD EPYC 9755)."]}